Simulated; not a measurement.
{"formula": "Mg2MnN2", "space_group": "C2/m", "property": "Bader charges", "method": {"name": "r²SCAN, with Bader's analysis of the density", "program": "our DFT code", "known_error": "In our tests on over 100 crystals, our DFT code's and VASP's mean charges of an element differed by 0.01 e in the median, and by about 0.3 e at most, in perchlorates, where our DFT code's match a calculation with all the electrons."}, "notes": ["Sites are numbered by element in the order of the structure's list, and are given only where an element's atoms differ by 0.05 e or more.", "A Bader charge is not an oxidation state: in a salt it's usually smaller, and in an alloy it also counts how the atoms share the space.", "Our own script averages the atoms' charges, and gives any maximum of the density on a bond between two like atoms of a non-metal or metalloid to those atoms.", "The remaining notes are on the crystal's structure and ground state.", "r²SCAN can choose the wrong magnetic order, or give one to a crystal that really has none."], "caution": "The crystal's structure or ground state is in some doubt; see the notes after the results.", "values": {"mean_charges_e": {"Mg": 1.69, "Mn": 0.76, "N": -2.07}, "charges_of_unlike_sites_e": {"N1": -2.19, "N2": -1.95}, "mean_basin_volumes_Å3": {"Mg": 5.1, "Mn": 16.5, "N": 16.2}}, "structure": {"cell": {"a": 9.769, "b": 4.241, "c": 6.203, "beta": 112.93}, "sites": [["Mg", "4i", 0.0114, 0, 0.2287], ["Mg", "4i", 0.3319, 0, 0.9286], ["Mn", "4i", 0.3487, 0, 0.4002], ["N", "4i", 0.1791, 0, 0.1064], ["N", "4i", 0.4972, 0, 0.7206]], "relaxed_in": "r²SCAN", "starting_structure": "a calculated one from the Materials Project"}, "ground_state": {"method": "r²SCAN", "program": "our DFT code", "energy_above_hull_meV_per_atom": 64, "magnetic_order": "antiferromagnetic"}, "notes_on_the_results": {"notes": ["The remaining notes are on the crystal's structure and ground state.", "Without a U, the gap in r²SCAN of a compound with moments on an open d shell can be several times too narrow."]}, "run_times": {"this_property": ["Our DFT code, r²SCAN single point with Bader charges (10 atoms, 324 k-points, spin-polarised): 29 s on 16 vCPUs (AMD EPYC)."]}}